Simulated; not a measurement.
{"formula": "Rb2TaBr4F2", "space_group": "C2/m", "property": "a calculation that gave no result", "of": {"calculation": "magnetocrystalline anisotropy", "settings": {"functional": "r2SCAN", "self-consistent": false}}, "method": {"name": "magnetocrystalline anisotropy, for the crystal as relaxed in r²SCAN+rVV10", "program": "dft"}, "notes": ["The remaining notes are on the crystal's structure and ground state.", "Without a U, the gap in r²SCAN+rVV10 of a compound with moments on an open d shell can be several times too narrow.", "The magnetic orders were compared without spin–orbit coupling, which is strong on Ta, and can change which is lowest.", "r²SCAN+rVV10 can choose the wrong magnetic order, or give one to a crystal that really has none."], "structure": {"cell": {"a": 9.266, "b": 10.496, "c": 6.953, "beta": 130.28}, "sites": [["Rb", "4g", 0, 0.2116, 0], ["Ta", "2c", 0, 0, 0.5], ["Br", "4h", 0, 0.2483, 0.5], ["Br", "4i", 0.2893, 0, 0.9797], ["F", "4i", 0.1558, 0, 0.4098]], "relaxed_in": "r²SCAN+rVV10", "starting_structure": "a calculated one, made by putting other elements into a structure from the Materials Project or the Crystallography Open Database and relaxing it with the learned potential PET-OMat"}, "ground_state": {"method": "r²SCAN+rVV10", "program": "dft", "energy_above_hull_meV_per_atom": 16, "magnetic_order": "antiferromagnetic"}, "notes_on_the_results": {"notes": ["The anisotropy is not settled, since second variation couldn't be solved, and self-consistent runs alone aren't made for an order of so low a symmetry. The finest k-mesh has 30 points, with a smearing of 0.05 eV."]}, "run_times": {"this_calculation": ["r²SCAN single point with force-theorem magnetic anisotropy, stopped by an error (18 atoms, 30 k-points, spin-polarised): 50 s on 16 vCPUs (Intel Xeon).", "r²SCAN single point (18 atoms, 30 k-points, spin-polarised): 16 s on 16 vCPUs (Intel Xeon).", "pymatgen, Ewald sums of magnetic dipoles: 1 s on 4 vCPUs (Intel Xeon).", "Together these used 18 vCPU-minutes."]}}